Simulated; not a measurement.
{"series": "The ions of Rh(hfac)(C2H4)ₙ, in the gas", "what_changes": "the number of C2H4 ligands, n", "about": "These values are gathered from the members' own records, and the series may have further members that aren't given here. A pair of members is compared in the methods that have both. The methods disagree on it if two put it in opposite orders, each by more than any stated margin, and it's otherwise too close to tell if one is within that margin. Signs are counted likewise. A percentage is null where the mean size is within the margin. Agreement between methods doesn't show that they're right.", "quantities": [{"quantity": "the vertical ionisation energy, in eV", "methods_and_checks": ["Single points in PySCF, in a triple-zeta basis with diffuse functions (quadruple zeta for CCSD(T)), on ωB97X-D3(BJ) structures, with a shared spin–orbit shift and, unless the value is vertical, zero-point energy. A member may never have been made. The check that follows covers only the members that are marked as within it. On 24 measured vertical ionisation energies of transition metals' compounds (d⁰ and d¹⁰ halides and oxides, metallocenes and two carbonyls), ωB97M-V is off by a mean of 0.22 eV (2.3%), which passes the limit of 5% that was set beforehand, as do its trends."], "members": [{"member": "Rh(hfac)", "note": "The singlet of Rh(hfac) lies too close to its triplet to be sure of its spin.", "ωB97M-V": 8.71, "PBE0-D3(BJ)": 8.59, "r²SCAN-D4": 8.3, "B2GP-PLYP-D3(BJ)": 8.79}, {"member": "Rh(hfac)(C2H4)", "ωB97M-V": 8.1, "PBE0-D3(BJ)": 7.99, "r²SCAN-D4": 7.91, "B2GP-PLYP-D3(BJ)": 8.24}, {"member": "Rh(hfac)(C2H4)2", "ωB97M-V": 8.1, "PBE0-D3(BJ)": 8.0, "r²SCAN-D4": 7.97, "B2GP-PLYP-D3(BJ)": 8.34}], "agreement": {"margin": 0.05, "all methods": {"on_each_member's_sign": {"agree": 3, "disagree": 0}, "on_each_pair's_order": {"agree": 2, "disagree": 0, "too_close_to_tell": 1}}, "PBE0-D3(BJ) against ωB97M-V": {"on_each_member's_sign": {"agree": 3, "disagree": 0}, "on_each_pair's_order": {"agree": 2, "disagree": 0, "too_close_to_tell": 1}, "mean_difference": -0.11, "mean_absolute_difference_as_percent_of_the_mean_size": 1.3, "mean_absolute_difference_in_changes_between_members_as_percent_of_their_mean_size": 3.3}, "r²SCAN-D4 against ωB97M-V": {"on_each_member's_sign": {"agree": 3, "disagree": 0}, "on_each_pair's_order": {"agree": 2, "disagree": 0, "too_close_to_tell": 1}, "mean_difference": -0.243, "mean_absolute_difference_as_percent_of_the_mean_size": 2.9, "mean_absolute_difference_in_changes_between_members_as_percent_of_their_mean_size": 45.9}, "B2GP-PLYP-D3(BJ) against ωB97M-V": {"on_each_member's_sign": {"agree": 3, "disagree": 0}, "on_each_pair's_order": {"agree": 2, "disagree": 0, "too_close_to_tell": 1}, "mean_difference": 0.153, "mean_absolute_difference_as_percent_of_the_mean_size": 1.8, "mean_absolute_difference_in_changes_between_members_as_percent_of_their_mean_size": 26.2}}}, {"quantity": "the adiabatic ionisation energy, in eV", "methods_and_checks": ["Single points in PySCF, in a triple-zeta basis with diffuse functions (quadruple zeta for CCSD(T)), on ωB97X-D3(BJ) structures, with a shared spin–orbit shift and, unless the value is vertical, zero-point energy. A member may never have been made. Each ion has the lowest form that any start reached. Other isomers weren't searched for, and may lie lower. The check that follows covers only the members that are marked as within it. On 23 measured adiabatic ionisation energies of transition metals' compounds (small oxides, carbonyls, Cp compounds and three monofluorides), ωB97M-V is off by a mean of 0.22 eV (2.9%), which passes the limit of 5% that was set beforehand, as do its trends."], "members": [{"member": "Rh(hfac)", "note": "The singlet of Rh(hfac) lies too close to its triplet to be sure of its spin.", "ωB97M-V": 8.15, "PBE0-D3(BJ)": 8.01, "r²SCAN-D4": 7.82, "B2GP-PLYP-D3(BJ)": 8.18}, {"member": "Rh(hfac)(C2H4)", "ωB97M-V": 7.9, "PBE0-D3(BJ)": 7.83, "r²SCAN-D4": 7.81, "B2GP-PLYP-D3(BJ)": 8.07}, {"member": "Rh(hfac)(C2H4)2", "ωB97M-V": 7.79, "PBE0-D3(BJ)": 7.79, "r²SCAN-D4": 7.82, "B2GP-PLYP-D3(BJ)": 8.14}], "agreement": {"margin": 0.05, "all methods": {"on_each_member's_sign": {"agree": 3, "disagree": 0}, "on_each_pair's_order": {"agree": 0, "disagree": 1, "too_close_to_tell": 2}}, "PBE0-D3(BJ) against ωB97M-V": {"on_each_member's_sign": {"agree": 3, "disagree": 0}, "on_each_pair's_order": {"agree": 2, "disagree": 0, "too_close_to_tell": 1}, "mean_difference": -0.07, "mean_absolute_difference_as_percent_of_the_mean_size": 0.9, "mean_absolute_difference_in_changes_between_members_as_percent_of_their_mean_size": 38.9}, "r²SCAN-D4 against ωB97M-V": {"on_each_member's_sign": {"agree": 3, "disagree": 0}, "on_each_pair's_order": {"agree": 0, "disagree": 0, "too_close_to_tell": 3}, "mean_difference": -0.13, "mean_absolute_difference_as_percent_of_the_mean_size": 1.9, "mean_absolute_difference_in_changes_between_members_as_percent_of_their_mean_size": 100.0}, "B2GP-PLYP-D3(BJ) against ωB97M-V": {"on_each_member's_sign": {"agree": 3, "disagree": 0}, "on_each_pair's_order": {"agree": 1, "disagree": 1, "too_close_to_tell": 1}, "mean_difference": 0.183, "mean_absolute_difference_as_percent_of_the_mean_size": 2.3, "mean_absolute_difference_in_changes_between_members_as_percent_of_their_mean_size": 88.9}}}, {"quantity": "the adiabatic electron affinity, in eV", "methods_and_checks": ["Single points in PySCF, in a triple-zeta basis with diffuse functions (quadruple zeta for CCSD(T)), on ωB97X-D3(BJ) structures, with a shared spin–orbit shift and, unless the value is vertical, zero-point energy. A member may never have been made. Each ion has the lowest form that any start reached. Other isomers weren't searched for, and may lie lower. The check that follows covers only the members that are marked as within it. On 36 measured adiabatic electron affinities of transition metals' compounds (mostly oxides and carbonyls, with only two halides), ωB97M-V is off by a mean of 0.20 eV (9.8%), which passes the limit of 12% that was set beforehand, as do its trends."], "members": [{"member": "Rh(hfac)", "note": "In B2GP-PLYP-D3(BJ) the vertical affinity is above the adiabatic one, by up to 0.30 eV in electronic energy, which a method's own lowest structures and states couldn't give. These are single points on ωB97X-D3(BJ)'s, so at least one of the two values is poor there. The singlet of Rh(hfac) lies too close to its triplet to be sure of its spin. Its own record has more doubts.", "ωB97M-V": 1.54, "PBE0-D3(BJ)": 1.72, "r²SCAN-D4": 1.99, "B2GP-PLYP-D3(BJ)": 1.41}, {"member": "Rh(hfac)(C2H4)", "ωB97M-V": 1.82, "PBE0-D3(BJ)": 1.88, "r²SCAN-D4": 1.99, "B2GP-PLYP-D3(BJ)": 1.99}, {"member": "Rh(hfac)(C2H4)2", "ωB97M-V": 1.52, "PBE0-D3(BJ)": 1.61, "r²SCAN-D4": 1.72, "B2GP-PLYP-D3(BJ)": 1.51}], "agreement": {"margin": 0.05, "all methods": {"on_each_member's_sign": {"agree": 3, "disagree": 0}, "on_each_pair's_order": {"agree": 1, "disagree": 1, "too_close_to_tell": 1}}, "PBE0-D3(BJ) against ωB97M-V": {"on_each_member's_sign": {"agree": 3, "disagree": 0}, "on_each_pair's_order": {"agree": 2, "disagree": 0, "too_close_to_tell": 1}, "mean_difference": 0.11, "mean_absolute_difference_as_percent_of_the_mean_size": 6.8, "mean_absolute_difference_in_changes_between_members_as_percent_of_their_mean_size": 40.0}, "r²SCAN-D4 against ωB97M-V": {"on_each_member's_sign": {"agree": 3, "disagree": 0}, "on_each_pair's_order": {"agree": 1, "disagree": 0, "too_close_to_tell": 2}, "mean_difference": 0.273, "mean_absolute_difference_as_percent_of_the_mean_size": 16.8, "mean_absolute_difference_in_changes_between_members_as_percent_of_their_mean_size": 93.3}, "B2GP-PLYP-D3(BJ) against ωB97M-V": {"on_each_member's_sign": {"agree": 3, "disagree": 0}, "on_each_pair's_order": {"agree": 2, "disagree": 0, "too_close_to_tell": 1}, "mean_difference": 0.01, "mean_absolute_difference_as_percent_of_the_mean_size": 6.4, "mean_absolute_difference_in_changes_between_members_as_percent_of_their_mean_size": 100.0}}}, {"quantity": "the peak of the total cross section for ionisation by electrons, in Å²", "methods_and_checks": ["The binary-encounter-Bethe (BEB) model, on PySCF's Hartree–Fock orbitals with its threshold moved to DFT's ionisation energy, or on G₀W₀'s levels from ωB97X-D3(BJ). Both have core potentials beyond Ne. On 1 measured peak cross section of a transition metal's compound, BEB on Hartree–Fock's levels is off by 0.30 Å² (2.0%), but that is too few to judge."], "members": [{"member": "Rh(hfac)", "note": "The singlet of Rh(hfac) lies too close to its triplet to be sure of its spin.", "BEB on Hartree–Fock's levels": 20.5, "BEB on G₀W₀'s levels": 25.0}, {"member": "Rh(hfac)(C2H4)", "BEB on Hartree–Fock's levels": 25.3, "BEB on G₀W₀'s levels": 30.6}, {"member": "Rh(hfac)(C2H4)2", "BEB on Hartree–Fock's levels": 30.0, "BEB on G₀W₀'s levels": 36.1}], "agreement": {"BEB on G₀W₀'s levels against BEB on Hartree–Fock's levels": {"on_each_member's_sign": {"agree": 3, "disagree": 0}, "on_each_pair's_order": {"agree": 3, "disagree": 0}, "mean_difference": 5.3, "mean_absolute_difference_as_percent_of_the_mean_size": 21.0, "mean_absolute_difference_in_changes_between_members_as_percent_of_their_mean_size": 16.8}}}, {"quantity": "the mean static electronic polarisability, in Å³", "methods_and_checks": ["ωB97M-V without its VV10 term, in PySCF, with all electrons in x2c-TZVPPall and diffuse functions. The polarisability is the electronic part alone, from the dipole in small static fields. The check that follows covers only the members that are marked as within it. On 16 measured polarisabilities (of hydrides, halides, three metallocenes and OsO4), ωB97M-V is off by a mean of 0.31 Å³ (3.6%), which passes the limit of 6% that was set beforehand, as do its trends."], "members": [{"member": "Rh(hfac)", "note": "The singlet of Rh(hfac) lies too close to its triplet to be sure of its spin.", "ωB97M-V": 15.3}, {"member": "Rh(hfac)(C2H4)", "ωB97M-V": 20.0}, {"member": "Rh(hfac)(C2H4)2", "ωB97M-V": 23.5}]}]}